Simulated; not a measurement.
{"formula": "MnAu2F8", "space_group": "P2_1/c", "property": "dielectric response", "method": {"name": "r²SCAN+U (U = 1.7 eV on Mn) finite displacements for the vibrations and the Born charges, by forces and Berry phases, and HSE06 perturbation theory for the electronic permittivity, at 0 K, in its magnetic order", "program": "dft", "known_error": "In our tests of this method on magnetic insulators in which HSE06 gave a value, most of them with a U, the electronic permittivity was typically 5% from the measured one (12 crystals, whose mean errors reached 10%), and the static one typically 7% (15, many measured at room temperature, whose mean errors reached 21%)."}, "notes": ["Perturbation theory here doesn't take r²SCAN with spin, so the electronic permittivity is HSE06's, on the same structure.", "The indices and the reflectance, at normal incidence, hold well below the gap and above the vibrations, and the polarisability is by Clausius and Mossotti's relation. A single permittivity is a mean over directions, and the single index and the reflectance follow from the mean electronic permittivity. The principal indices are listed lowest first, and the birefringence is their spread.", "Tensors have x along a and y in the plane of a and b, and a Born tensor is that of the atom at its site's listed position, with a row for each direction of the field. An element's sites are numbered in the structure's order.", "The listed frequencies are harmonic, at Γ and transverse, with each degenerate set given once. Stability away from Γ wasn't calculated.", "The values leave out spin–orbit coupling.", "The remaining notes are on the crystal's structure and ground state.", "In our tests on five chlorides and bromides, the gap in r²SCAN with a U was up to 1.5 eV too narrow. We have tested no fluoride, whose gap may be several eV too narrow.", "r²SCAN+U can choose the wrong magnetic order, or give one to a crystal that really has none."], "values": {"static_permittivity": 5.65, "electronic_permittivity": 2.8, "ionic_permittivity": 2.84, "refractive_index": 1.67, "principal_refractive_indices": [1.507, 1.717, 1.786], "birefringence": 0.279, "reflectance_below_the_gap": 0.064, "electronic_polarisability_Å3_per_formula_unit": 14.5, "static_permittivity_tensor": [[5.56, 0, 1.81], [0, 4.18, 0], [1.81, 0, 7.21]], "electronic_permittivity_tensor": [[3.03, 0, 0.11], [0, 2.27, 0], [0.11, 0, 3.11]], "born_charges_e": [{"site": "Mn", "mean": 2.66, "tensor": [[2.87, 0.25, 0.29], [0.03, 2.16, 0.17], [0.2, -0.3, 2.95]]}, {"site": "Au", "mean": 2.31, "tensor": [[2.74, 0.35, 0], [0.24, 1.31, 0.51], [0.07, 0.36, 2.88]]}, {"site": "F1", "mean": -0.97, "tensor": [[-0.91, -0.26, -0.72], [-0.28, -0.56, -0.5], [-0.65, -0.37, -1.44]]}, {"site": "F2", "mean": -0.96, "tensor": [[-1.36, 0.22, 0.67], [0.2, -0.56, -0.03], [0.65, -0.08, -0.95]]}, {"site": "F3", "mean": -0.93, "tensor": [[-0.98, -0.33, -0.64], [-0.31, -0.59, -0.24], [-0.7, -0.37, -1.23]]}, {"site": "F4", "mean": -0.78, "tensor": [[-0.93, 0.02, 0.54], [-0.1, -0.68, 0.09], [0.52, 0, -0.72]]}], "infrared_active_frequencies_cm-1": [44, 46, 59, 59, 66, 94, 103, 117, 149, 166, 182, 184, 194, 196, 197, 217, 221, 242, 250, 278, 286, 298, 299, 331, 336, 526, 531, 544, 551, 555, 582, 597, 603], "permittivity_that_each_adds": [0.01, 0.5, 0.02, 0.5, 0.18, 0.06, 0.01, 0.12, 0.07, 0.0, 0.0, 0.07, 0.27, 0.04, 0.05, 0.08, 0.04, 0.0, 0.01, 0.03, 0.06, 0.1, 0.04, 0.03, 0.05, 0.0, 0.1, 0.0, 0.02, 0.28, 0.02, 0.09, 0.01], "other_optical_frequencies_cm-1": [32, 53, 54, 63, 65, 86, 97, 118, 121, 134, 163, 190, 209, 213, 230, 235, 241, 251, 267, 273, 291, 296, 517, 524, 531, 539, 550, 584, 597, 623], "highest_polar_longitudinal_frequency_cm-1": 638}, "structure": {"cell": {"a": 5.644, "b": 5.527, "c": 11.07, "beta": 110.07}, "sites": [["Mn", "2a", 0, 0, 0], ["Au", "4e", 0.3681, 0.2008, 0.3358], ["F", "4e", 0.0715, 0.1012, 0.1928], ["F", "4e", 0.1732, 0.2004, 0.4524], ["F", "4e", 0.3325, 0.6963, 0.5238], ["F", "4e", 0.4417, 0.6974, 0.2777]], "relaxed_in": "r²SCAN+U (U = 1.7 eV on Mn)", "starting_structure": "a guess, made by putting other elements into another crystal's structure, and relaxing or resizing it with learned potentials"}, "ground_state": {"method": "r²SCAN+U", "program": "dft", "energy_above_hull_meV_per_atom": 14, "magnetic_order": "antiferromagnetic"}, "notes_on_the_results": {"notes": ["Of the 2.84 that the ions add to the mean permittivity, 0.50 comes from the vibration at 59 cm⁻¹ (kinetic energy 77% F and 19% Mn), 0.50 from that at 46 cm⁻¹ (43% F, 36% Au and 20% Mn) and 0.28 from that at 555 cm⁻¹ (84% F and 16% Au). The polar vibrations' mean frequency, weighted by what each adds and taken over inverse squares, is 78 cm⁻¹.", "The lowest optical vibration's kinetic energy is 69% Au and 31% F, and the highest one's 86% F and 14% Au.", "The structure's symmetry forbids piezoelectricity.", "For comparison, the crystal was relaxed again and calculated wholly in PBEsol, with a U of 3.9 eV on Mn. Its volume there is 4.7% larger. Its gap on the k-mesh is then 1.72 eV. That gives a mean electronic permittivity of 3.01 and a static one of 5.70, with the lowest vibration at 25 cm⁻¹. That relaxation, and any run in PBEsol with phonons or Berry phases, count in this record's times, but not in its values."]}, "run_times": {"this_property": ["r²SCAN+U finite-difference Γ-point phonons with their ground state (44 atoms, 32 k-points, spin-polarised): 25 min on 16 vCPUs (AMD EPYC).", "r²SCAN+U single point with Berry-phase polarisation, 34 runs (44 atoms, 54 k-points, spin-polarised): 18 s to 2.8 min each on 16 vCPUs, summing to 47 min.", "HSE06 single point (44 atoms, 12 k-points, spin-polarised): 58 s on 16 vCPUs (AMD EPYC).", "HSE06 DFPT permittivity and Born charges with their ground state (44 atoms, 12 k-points, further k-points of its own for the field's response, spin-polarised): 48 min on 32 vCPUs (Intel Xeon).", "PBEsol+U single point, 2 runs (44 atoms, spin-polarised): 9 s (16 k-points) and 20 s (60 k-points) on 16 vCPUs (AMD EPYC).", "PBEsol+U relaxation (44 atoms, 16 k-points, spin-polarised, 7 steps): 34 s on 16 vCPUs (AMD EPYC).", "PBEsol+U single point with band energies, 2 runs (44 atoms, 60 k-points, spin-polarised): 63 s (bands at 47 k-points) and 69 s (bands at 49 k-points) on 16 vCPUs (AMD EPYC).", "PBEsol+U DFPT Γ-point phonons, permittivity and Born charges with their ground state (44 atoms, 32 k-points, further k-points of its own for the field's response, spin-polarised): 30 min on 16 vCPUs (Intel Xeon).", "Together these used 54 vCPU-hours."]}}